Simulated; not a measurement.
{"formula": "C8H14O8", "space_group": "P-1", "property": "Bader charges", "method": {"name": "r²SCAN+rVV10, with Bader's analysis of the density", "program": "our DFT code", "known_error": "In our tests on over 100 crystals, our DFT code's and VASP's mean charges of an element differed by 0.01 e in the median, and by about 0.3 e at most, in perchlorates, where our DFT code's match a calculation with all the electrons."}, "notes": ["Sites are numbered by element in the order of the structure's list, and are given only where an element's atoms differ by 0.05 e or more.", "A Bader charge is not an oxidation state: in a salt it's usually smaller, and in an alloy it also counts how the atoms share the space.", "Our own script averages the atoms' charges, and gives any maximum of the density on a bond between two like atoms of a non-metal or metalloid to those atoms.", "The remaining notes are on the crystal's structure and ground state.", "In a crystal of molecules, the gap in r²SCAN+rVV10 was typically 35 to 45% narrower than by G₀W₀ in our tests."], "structure": {"cell": {"a": 7.716, "b": 7.961, "c": 9.113, "alpha": 95.5, "beta": 109.23, "gamma": 107.13}, "sites": [["C", "2i", 0.0595, 0.2976, 0.1344], ["C", "2i", 0.0631, 0.2694, 0.5458], ["C", "2i", 0.1157, 0.7812, 0.4121], ["C", "2i", 0.2532, 0.3437, 0.6949], ["C", "2i", 0.278, 0.9609, 0.2727], ["C", "2i", 0.2889, 0.197, 0.7853], ["C", "2i", 0.3803, 0.5056, 0.2272], ["C", "2i", 0.4219, 0.4255, 0.6407], ["H", "2i", -0.0052, 0.4018, 0.1359], ["H", "2i", 0.0177, 0.8181, 0.829], ["H", "2i", 0.0596, 0.2579, 0.0167], ["H", "2i", 0.057, 0.3737, 0.4769], ["H", "2i", 0.0639, 0.1525, 0.473], ["H", "2i", 0.2398, 0.042, 0.1865], ["H", "2i", 0.2717, 0.4605, 0.9041], ["H", "2i", 0.298, 0.8434, 0.2191], ["H", "2i", 0.3437, 0.9751, 0.768], ["H", "2i", 0.3268, 0.7133, 0.8205], ["H", "2i", 0.4105, 0.041, 0.3742], ["H", "2i", 0.3933, 0.5326, 0.5817], ["H", "2i", 0.4257, 0.3231, 0.5539], ["H", "2i", 0.4826, 0.1419, 0.0582], ["O", "2i", 0.1148, 0.9055, 0.3236], ["O", "2i", 0.2441, 0.7171, 0.4514], ["O", "2i", 0.2346, 0.479, 0.795], ["O", "2i", 0.2583, 0.3633, 0.2503], ["O", "2i", 0.2977, 0.2065, 0.9225], ["O", "2i", 0.3085, 0.0668, 0.7009], ["O", "2i", 0.3346, 0.5746, 0.1135], ["O", "2i", 0.3898, 0.8433, 0.8623]], "relaxed_in": "r²SCAN+rVV10", "starting_structure": "a measured one from the Crystallography Open Database"}, "values": {"mean_charges_e": {"C": 0.8, "H": 0.24, "O": -1.22}, "charges_of_unlike_sites_e": {"C1": 0.39, "C2": 0.0, "C3": 1.66, "C4": 0.57, "C5": 0.4, "C6": 1.72, "C7": 1.65, "C8": -0.01, "H1": 0.09, "H2": 0.06, "H3": 0.08, "H4": 0.07, "H5": 0.09, "H6": 0.06, "H7": 0.64, "H8": 0.09, "H9": 0.67, "H10": 0.64, "H11": 0.07, "H12": 0.1, "H13": 0.09, "H14": 0.64, "O1": -1.16, "O2": -1.24, "O3": -1.19, "O4": -1.15, "O5": -1.26, "O6": -1.25, "O7": -1.25, "O8": -1.26}, "mean_basin_volumes_Å3": {"C": 6.7, "H": 4.8, "O": 15.8}}, "ground_state": {"method": "r²SCAN+rVV10", "program": "our DFT code", "energy_above_hull_meV_per_atom": 160, "magnetic_order": "none"}, "notes_on_the_results": {"notes": ["The remaining notes are on the crystal's structure and ground state.", "Its volume ends 9% smaller than in the measured structure from which it began. The calculation leaves out thermal and zero-point expansion."]}, "run_times": {"this_property": ["Our DFT code, r²SCAN+rVV10 single point with Bader charges (60 atoms, 80 k-points): 38 s on 16 vCPUs (AMD EPYC)."]}}